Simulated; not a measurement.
{"formula": "V2Se3", "space_group": "P-1", "property": "relaxed structure and formation energy", "method": {"name": "r²SCAN", "program": "dft", "known_error": "On magnetic metals in our tests, it missed measured formation enthalpies by 0.08 eV per atom and volumes by 2% on average. Its competing phases and elements may have used any of our builds. Put on one zero, their energies agreed within 0.13 meV per atom in nine of ten, but about one magnetic run in fifty ended in another state."}, "notes": ["A learned potential took the relaxation's first steps, and DFT finished it. No distortion of lower symmetry was looked for, except any that an order of spins or orbitals brings, so the crystal may be unstable against one.", "The hull is built from a list of measured and predicted phases of these elements, in the same method. Most of those were relaxed by a learned potential and then loosely by DFT, which in a few left the potential's cell as it was.", "In our tests the cohesive energies of 22 transition metals missed by 0.4 eV per atom on average, and a compound carries its elements' errors in proportion.", "The states at the Fermi level are averaged over about 0.1 eV.", "A label such as V1 counts that element's sites, in the structure's order.", "The formation energy is relative to bcc V and trigonal Se.", "Without a U, r²SCAN can turn an insulating sulfide or selenide with moments into a metal, as r²SCAN did GaV₄S₈ in our tests, though most such metals had no gap in HSE06 either.", "r²SCAN can give a metal moments that are too large, or that the real one lacks, and can choose the wrong order.", "r²SCAN's large moments on V made several metals' volumes over 5% too large in our tests."], "values": {"formation_energy_eV_per_atom": -0.982, "energy_above_hull_meV_per_atom": 22, "cohesive_energy_eV_per_atom": 4.37, "band_gap_eV": 0.0, "states_at_fermi_level_per_eV_per_atom": 0.25, "unenhanced_sommerfeld_coefficient_mJ_per_K2_per_mol_of_atoms": 0.59, "density_g_per_cm3": 5.52, "volume_Å3_per_atom": 20.39, "magnetic_order": "ferromagnetic", "kind_of_order_is_decided_in_this_method": true, "net_moment_μB_per_formula_unit": 4.0, "dimensions_of_bonding": 3, "is_polar": false, "nearest_neighbours_Å": {"V–Se": 2.43}, "neighbours": {"V1": "6 Se (2 at 2.52, 2 at 2.57 and 2 at 2.58 Å) and 2 V at 3.09 Å [VSe₆ octahedron, angles 86 to 94°]", "V2": "6 Se (4 at 2.55 and 2 at 2.60 Å) [VSe₆ octahedron, angles 86 to 94°]", "V3": "6 Se at 2.43 to 2.66 Å and 3 V (1 at 3.09, 1 at 3.34 and 1 at 3.39 Å) [VSe₆ octahedron, angles 82 to 98°]", "Se1": "4 V at 2.52 to 2.59 Å", "Se2": "4 V (1 at 2.52, 2 at 2.55 and 1 at 2.66 Å)", "Se3": "4 V (1 at 2.43, 1 at 2.57 and 2 at 2.60 Å)"}, "lowest_mixture_of_other_formulas": [{"formula": "V5Se8", "space_group": "C2/m", "share_of_atoms": 0.65, "formation_energy_eV_per_atom": -0.98, "structure_is_from": "the Materials Project"}, {"formula": "V3Se4", "space_group": "C2/m", "share_of_atoms": 0.35, "formation_energy_eV_per_atom": -1.047, "structure_is_from": "the Materials Project"}], "energy_above_that_mixture_meV_per_atom": 22}, "structure": {"cell": {"a": 6.207, "b": 6.282, "c": 6.861, "alpha": 63.46, "beta": 65.14, "gamma": 62.15}, "sites": [["V", "1a", 0, 0, 0], ["V", "1h", 0.5, 0.5, 0.5], ["V", "2i", 0.2039, 0.1752, 0.4804], ["Se", "2i", 0.0881, 0.4156, 0.7428], ["Se", "2i", 0.2276, 0.911, 0.2726], ["Se", "2i", 0.4035, 0.7483, 0.7624]], "relaxed_in": "r²SCAN", "before_relaxation": {"source": "a calculated one from the Open Quantum Materials Database", "space_group": "R-3", "cell": {"a": 6.2, "c": 17.595}, "sites": [["V", "3a", 0, 0, 0], ["V", "3b", 0, 0, 0.5], ["V", "6c", 0, 0, 0.1673], ["Se", "18f", 0.0002, 0.335, 0.0826]]}}, "notes_on_the_results": {"notes": ["The crystal's relaxation began in space group R-3 with 10 atoms in the primitive cell, and didn't keep that symmetry.", "Through its 6 Se, V1 shares faces with 2 V, and corners with 12 V (V–Se–V 127 to 135°). Through its 6 Se, V2 shares edges with 6 V, and corners with 6 V (V–Se–V 131 to 135°). Through its 6 Se, V3 shares a face with 1 V, edges with 6 V, and corners with 3 V (V–Se–V 127 to 133°).", "Another structure of this formula, one built by analogy in space group P-1 too but with its atoms arranged differently, lies 18 meV per atom below the crystal. That structure has a formation energy of −0.999 eV per atom and 20.3 Å³ per atom, and is listed with 20 atoms in its primitive cell. On its own mesh of k-points, that structure's gap is 0.1 eV in r²SCAN (a full calculation may find another magnetic order, and a gap that differs by about 1 eV).", "It has no gap, as the valence and conduction bands overlap, by at least 0.21 eV."]}, "run_times": {"relaxation_and_ground_state": ["The learned potential PET-OMat, first guess at the structure, which DFT may not use (10 atoms): 10 s on 4 vCPUs (AMD EPYC).", "r²SCAN single point, 8 runs (10 atoms): from 9 s (196 k-points, light settings) to 33 s (196 k-points, spin-polarised, light settings) on 4 vCPUs (AMD EPYC), summing to 2.6 min.", "r²SCAN single point, 20 runs (spin-polarised): from 8 s (10 atoms, 200 k-points, light settings) to 2.1 min (40 atoms, 64 k-points, light settings) on 16 vCPUs (AMD EPYC), summing to 17 min.", "r²SCAN relaxation, 7 runs (spin-polarised): from 22 s (10 atoms, 6×6×6 k-mesh, 9 steps) to 6.2 min (40 atoms, 60 k-points, 12 steps) on 16 vCPUs (AMD EPYC), summing to 21 min.", "r²SCAN single point with band energies, 5 runs (10 atoms, 448 k-points, spin-polarised): from 32 s (bands at 15 k-points) to 62 s (bands at 584 k-points) on 16 vCPUs (AMD EPYC), summing to 3.5 min.", "Together these used 11 vCPU-hours."]}}